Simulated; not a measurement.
{"formula": "LiCu3HfS4", "space_group": "P-43m", "property": "band gap", "method": {"name": "HSE06, without phonons or spin–orbit coupling, but for the values that name the coupling", "program": "dft", "known_error": "In our tests on nine compounds of Cu with an early transition metal, HSE06 was usually too wide, by 0.3 eV on average, and in two such oxides of Ag it was within 0.25."}, "notes": ["The change that spin–orbit coupling makes to the gap is from HSE06 made self-consistent with it."], "values": {"band_gap_eV": 3.16, "gap_type": "indirect", "valence_top_at": "R", "conduction_bottom_at": "Γ", "least_direct_gap_eV": 3.26, "least_direct_gap_at": "Γ", "band_gap_with_spin_orbit_eV": 3.13, "least_direct_gap_with_spin_orbit_eV": 3.21}, "structure": {"cell": {"a": 5.578}, "sites": [["Li", "1a", 0, 0, 0], ["Cu", "3c", 0, 0.5, 0.5], ["Hf", "1b", 0.5, 0.5, 0.5], ["S", "4e", 0.2543, 0.2543, 0.2543]], "relaxed_in": "r²SCAN", "starting_structure": "a calculated one from the Open Quantum Materials Database"}, "ground_state": {"method": "r²SCAN", "program": "dft", "energy_above_hull_meV_per_atom": 50, "band_gap_eV": 2.24, "band_gap_with_spin_orbit_eV": 2.17, "magnetic_order": "none"}, "run_times": {"this_property": ["HSE06 single point with band energies, 2 runs (9 atoms): 9 s (3×3×3 k-mesh, bands at 1 k-point) and 21 s (54 k-points, bands at 3 k-points) on 16 vCPUs (Intel Xeon).", "HSE06+SOC single point with band energies (9 atoms, 3×3×3 k-mesh, bands at 1 k-point): 75 s on 16 vCPUs (Intel Xeon).", "Together these used 28 vCPU-minutes."]}}